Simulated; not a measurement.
{"formula": "BaRhCuSb2", "space_group": "P4/nmm", "property": "plasma frequency and Fermi velocity", "method": {"name": "r²SCAN", "program": "The DFT code and BoltzTraP2 26.3.1", "known_error": "In our tests on 28 metals, its plasma frequencies missed the measured ones by 13% in the median and were mostly too high, most of all in the magnets Fe and FeSn, at 1.7 and 2.6 times the measured."}, "notes": ["BoltzTraP2 interpolated the bands from 3915 irreducible k-points. The sums over the Fermi surface are at 300 K, without spin–orbit coupling. The plasma frequency is Drude's, unscreened. All electrons are taken to have one mean free path λ, which isn't calculated. Correlations that make electrons heavier are left out."], "structure": {"origin_choice": 2, "cell": {"a": 4.721, "c": 10.569}, "sites": [["Ba", "2c", 0.25, 0.25, 0.247], ["Rh", "2a", 0.75, 0.25, 0], ["Cu", "2c", 0.25, 0.25, 0.6245], ["Sb", "2b", 0.75, 0.25, 0.5], ["Sb", "2c", 0.25, 0.25, 0.882]], "relaxed_in": "r²SCAN", "starting_structure": "a calculated one from the Open Quantum Materials Database"}, "values": {"plasma_frequency_eV": 3.86, "rms_fermi_velocity_1e5_m_per_s": 4.73, "resistivity_times_mean_free_path_1e-16_ohm_m2": 17.3, "lowest_plasma_frequency_eV": 1.4, "highest_plasma_frequency_eV": 4.62, "resistivity_times_mean_free_path_along_best_axis_1e-16_ohm_m2": 12.3, "resistivity_times_mean_free_path_along_worst_axis_1e-16_ohm_m2": 97.3}, "ground_state": {"method": "r²SCAN", "program": "dft", "energy_above_hull_meV_per_atom": 93, "magnetic_order": "none"}, "notes_on_the_results": {"notes": ["The plasma frequency is 4.62 eV in the ab plane and 1.40 along c, with a root mean square of 3.86. On their own k-mesh, these sums have 0.60 states per eV and atom at the Fermi level.", "The resistivity times λ is 12.3 × 10⁻¹⁶ Ω m² in the ab plane and 97.3 along c, with a harmonic mean of 17.3."]}, "run_times": {"this_property": ["r²SCAN single point with band energies (10 atoms, 196 k-points, bands at 40 k-points): 16 s on 4 vCPUs (Intel Xeon).", "r²SCAN single point with band energies, 14 runs (10 atoms, 196 k-points): from 13 s (bands at 228 k-points) to 50 s (bands at 978 k-points) on 16 vCPUs, summing to 7.1 min.", "BoltzTraP2, band interpolation and Boltzmann transport, 5 runs (10 atoms): from 5 s (5 bands, 40 irreducible k-points) to 16 s (6 bands, 1,470 irreducible k-points) on 4 vCPUs (AMD EPYC), summing to 40 s.", "BoltzTraP2, band interpolation and Boltzmann transport (10 atoms, 6 bands, 3,915 irreducible k-points): 70 s on 32 vCPUs (Intel Xeon).", "Together these used 2.6 vCPU-hours."]}}